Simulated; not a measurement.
{"formula": "CdCl2", "space_group": "R-3m", "property": "the optical frequencies, with the atoms that move in each", "method": {"name": "lattice dynamics at Γ, starting from the crystal as relaxed in HSE06", "program": "our DFT code", "run_in": "HSE06", "as_run": ["Our DFT code calculated the vibrations at Γ by perturbation theory in HSE06, for the relaxed crystal."], "in_general": "The harmonic frequencies at the zone centre of the primitive cell are calculated in the ground state's own method and magnetic order, for a metal or an insulator. They leave out the longitudinal shift, anharmonicity and the rest of the zone, so they can't show that a crystal is stable. Against 15 or more crystals' measurements, r²SCAN's and HSE06's highest frequency was typically 2 or 3% off, more if soft. Our DFT code gives the force constants, or VASP the forces on displaced atoms, from which our own scripts take them. The scripts impose the crystal's symmetry and the acoustic sum rule, and find the modes."}, "notes": ["Our DFT code calculated the vibrations at Γ by perturbation theory in HSE06, for the relaxed crystal."], "structure": {"cell": {"a": 3.886, "c": 20.092}, "sites": [["Cd", "3a", 0, 0, 0], ["Cl", "6c", 0, 0, 0.2629]], "relaxed_in": "HSE06", "starting_structure": "a measured one from the Crystallography Open Database"}, "values": {"lowest_optical_vibration_at_Γ_in_cm⁻¹": 122, "highest_vibration_at_Γ_without_the_longitudinal_shift_in_cm⁻¹": 215}, "notes_on_the_results": {"notes": ["Optical vibrations at Γ in cm⁻¹, each with the element that has the largest share of its kinetic energy: 122 (×2, 100% Cl), 144 (×2, 61% Cl), 207 (61% Cl), 215 (100% Cl). In a polar crystal these are the transverse frequencies.", "Each element's frequency in cm⁻¹, if one of its atoms moved in every primitive cell, all in step, with the other atoms held, as a root mean square over sites and directions: Cd 104 and Cl 146. That leaves out the forces between an atom and its own copies, the nearest 3.9 Å away, so an atom that moved alone could be far faster. The root mean square of all the frequencies at Γ, with the three acoustic ones as zero, is 134 cm⁻¹."]}, "run_times": {"this_calculation": ["Our DFT code, HSE06 DFPT Γ-point phonons with their ground state (3 atoms, 108 k-points): 60 s on 16 vCPUs (AMD EPYC)."]}}